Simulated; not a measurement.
{"material": "amorphous Sn₅₂Ga₂₉Mg₁₉ oxide", "nominal_atomic_percent": {"Ga": 10.88, "Mg": 7.13, "O": 62.48, "Sn": 19.51}, "how_its_cells_were_made": "The learned potential PET-MAD-S 1.6 cooled 6 melts of about 99 atoms (starting temperature 3200 to 3800 K) at 71 to 83 K/ps, with its pressure corrected to DFT's, to 45% of their starting temperature, and then to 300 K in a few ps. VASP, in r²SCAN+rVV10 without spin, then relaxed each glass's atoms and volume at 0 K. Springs kept the hot anions from pairing. So fast a quench leaves more disorder than a real glass has, and the composition may really crystallise or unmix.", "cell": "Number 1 of 6. One cell's values scatter about the glass's.", "atoms_in_the_cell": {"Ga": 10, "Mg": 7, "O": 60, "Sn": 19}, "structure": {"method": "A learned potential's quench, last relaxed in r²SCAN+rVV10 by our DFT code.", "cubic_cell_side_angstrom": 10.542, "positions_angstrom": {"Ga": [[5.91, 7.21, 3.37], [1.9, 7.2, 7.92], [9.27, 9.98, 6.56], [10.03, 7.2, 9.94], [6.69, 4.38, 2.66], [4.37, 9.54, 1.48], [6.73, 8.48, 6.01], [6.81, 4.24, 6.18], [2.81, 7.22, 2.23], [4.05, 5.56, 4.93]], "Mg": [[7.56, 8.7, 1.06], [0.52, 3.35, 6.51], [4.06, 8.19, 6.46], [3.76, 2.74, 5.74], [5.54, 9.19, 9.42], [1.06, 7.72, 4.71], [5.05, 6.31, 0.45]], "O": [[3.76, 8.94, 10.33], [0.24, 3.5, 4.49], [6.41, 10.26, 5.64], [5.36, 7.77, 5.01], [8.38, 2.48, 10.14], [10.07, 2.31, 7.95], [2.81, 1.04, 5.51], [4.78, 7.71, 2.02], [2.64, 6.54, 3.98], [3.2, 4.0, 4.28], [8.64, 4.77, 2.38], [0.81, 6.13, 2.27], [6.11, 4.7, 0.94], [2.75, 8.9, 7.81], [7.56, 4.03, 4.55], [0.03, 5.44, 10.18], [5.97, 10.06, 0.74], [2.52, 9.03, 5.22], [5.4, 5.34, 8.93], [7.8, 10.38, 2.58], [6.9, 2.38, 2.49], [7.13, 3.12, 7.67], [9.74, 1.79, 2.12], [2.63, 9.08, 2.27], [8.27, 10.31, 10.34], [10.32, 8.67, 3.37], [8.58, 1.36, 4.53], [0.08, 10.51, 5.41], [10.06, 6.26, 4.6], [5.15, 0.24, 8.42], [4.72, 0.12, 3.13], [7.57, 7.57, 2.86], [5.01, 4.57, 6.18], [4.59, 2.59, 7.7], [8.54, 8.41, 5.9], [2.95, 0.89, 0.49], [1.28, 0.76, 2.98], [8.93, 7.39, 8.44], [2.38, 5.75, 8.91], [0.73, 3.02, 10.17], [6.44, 7.58, 10.25], [1.81, 3.55, 1.85], [9.23, 7.67, 0.92], [2.27, 0.78, 8.47], [2.35, 3.63, 6.85], [10.07, 4.84, 7.32], [0.64, 7.53, 6.64], [5.71, 2.1, 5.31], [0.4, 0.22, 0.03], [8.07, 0.39, 7.6], [1.1, 7.99, 9.59], [8.03, 5.05, 9.41], [3.17, 5.96, 0.98], [5.44, 5.46, 3.55], [5.9, 8.15, 7.64], [3.44, 3.61, 9.78], [3.35, 6.4, 6.64], [5.74, 2.07, 10.33], [0.01, 10.01, 7.92], [7.45, 5.98, 6.65]], "Sn": [[9.05, 3.13, 3.56], [1.91, 4.71, 0.08], [1.55, 4.68, 3.5], [7.02, 6.67, 8.58], [2.85, 10.43, 3.84], [1.13, 1.76, 1.18], [6.56, 0.87, 3.96], [9.43, 6.79, 2.71], [6.25, 1.3, 7.14], [6.54, 3.77, 9.73], [7.25, 1.11, 0.87], [9.84, 0.05, 3.41], [3.91, 1.68, 9.36], [2.03, 9.74, 9.79], [3.71, 4.63, 7.86], [9.7, 3.93, 9.13], [1.73, 10.35, 6.73], [9.49, 0.79, 9.13], [9.44, 6.56, 6.52]]}}, "density": {"method": "The volume that VASP's r²SCAN+rVV10 gave after the learned potential's quench.", "known_error": "It was 4% from the measured density (root mean square) in 45 oxide glasses and dense films.", "g_per_cm3": 5.79}, "thermal_conductivity": {"method": "Calculated by the harmonic theory of Allen and Feldman, in r²SCAN+rVV10 without spin, by our plane-wave PAW DFT code. That relaxed the cell's atoms again at its volume, to 0.003 eV/Å, and found its force constants by perturbation theory, at 500 eV and Γ. They were interpolated to 4×4×4 wavevectors, with the long-ranged forces of the Born charges. A mode's diffusivity sums its couplings to the others by the heat flux, and we gave that sum's delta function a Gaussian's standard deviation of 1.2 meV, which is four spacings of the lower half of the modes. The modes have Bose–Einstein statistics, and the structure is frozen at every temperature. Anharmonicity, the long free paths of sound waves, any electrons' heat and a film's interfaces are left out.", "known_error": "It usually reads low, and it failed its check on films. For about 55 bulk oxide glasses at room temperature, it gave a median 0.8 of the measured value, and 0.65 to 1.1 for eight in ten. About a quarter of those were measured as diffusivities, which we multiplied by our own heat capacities. For 19 oxide and nitride films the median was 0.8 too, but that range was 0.5 to 1.6, and it predicted the changes between one laboratory's films no better than assuming none. In–Zn and In–Ga–Zn oxides read 0.45 to 0.75, and no oxide of Hf or Zr could be checked. Other temperatures are nearly unchecked, and the cold values can be much lower still, as Si₃N₄'s was at 100 K.", "at_300_k_w_per_m_k": 0.851, "along_x_y_and_z_at_300_k_w_per_m_k": [0.844, 0.853, 0.857], "by_temperature_w_per_m_k": {"100 K": 0.435, "150 K": 0.599, "200 K": 0.715, "250 K": 0.795, "300 K": 0.851, "400 K": 0.92, "500 K": 0.958, "600 K": 0.98}}, "dielectric_response": {"method": "Perturbation theory in r²SCAN+rVV10 by our DFT code, on a shifted 2×2×2 mesh, with the ions' part from the harmonic modes at Γ. One soft mode can dominate that part in a cell.", "known_error": "These weren't themselves checked against measurements. In 356 oxide cells both constants were a median 2% above those of a method in VASP, whose static constant erred by about 25% against measured oxides. That one was 1.6 to 1.8 times too high for five of nine films with much La or Zr, and only 0.4 to 0.6 of the four highest measured constants, those of Nb₂O₅, SrTa₂O₆, LaLuO₃ and a bismuth borate.", "electronic_dielectric_constant": 3.87, "static_dielectric_constant": 12.0, "mean_born_charges_e": {"Ga": 3.02, "Mg": 2.15, "O": -2.02, "Sn": 4.01}}, "run_times": ["r²SCAN+rVV10 relaxation, perturbation theory with a field and Allen–Feldman sums in our DFT code (96 atoms): 473 s on 16 vCPUs (AMD EPYC)."]}